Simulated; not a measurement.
{"formula": "Ra4Ni3CoS8", "space_group": "Amm2", "property": "relaxed structure and formation energy", "method": {"name": "r²SCAN", "program": "dft", "known_error": "On magnetic metals in our tests, it missed measured formation enthalpies by 0.08 eV per atom and volumes by 2% on average."}, "notes": ["DFT took every step of the relaxation. No distortion of lower symmetry was looked for, except any that an order of spins or orbitals brings, so the crystal may be unstable against one.", "The values with spin–orbit coupling rest on a further run, with no atom moved and the spins started along c. All the others leave it out.", "The hull is built from a list of measured and predicted phases of these elements, in the same method. Most of those were relaxed by a learned potential and then loosely by DFT, which in a few left the potential's cell as it was.", "In our tests the cohesive energies of 22 transition metals missed by 0.4 eV per atom on average, and a compound carries its elements' errors in proportion.", "A label such as Ra1 counts that element's sites, in the structure's order.", "Our list of phases has no other structure of this formula, so none was compared.", "Nearly all the compounds of Ra from which the hull is built are copies of like elements' compounds, so a missing competing phase is likelier than usual.", "Radium has no stable isotope, so this crystal is radioactive.", "Without a U, r²SCAN can turn an insulating sulfide or selenide with moments into a metal, as r²SCAN did GaV₄S₈ in our tests, though most such metals had no gap in HSE06 either.", "r²SCAN can give a metal moments that are too large, or that the real one lacks, and can choose the wrong order."], "caution": "Some of these results are doubtful; see the notes after them.", "values": {"formation_energy_eV_per_atom": -1.361, "energy_above_hull_meV_per_atom": 22, "cohesive_energy_eV_per_atom": 4.37, "band_gap_eV": 0.0, "states_at_fermi_level_per_eV_per_atom": 0.26, "unenhanced_sommerfeld_coefficient_mJ_per_K2_per_mol_of_atoms": 0.62, "density_g_per_cm3": 6.05, "volume_Å3_per_atom": 23.96, "magnetic_order": "antiferromagnetic", "kind_of_order_is_decided_in_this_method": true, "net_moment_μB_per_formula_unit": 0.0, "formation_energy_with_spin_orbit_eV_per_atom": -1.36, "band_gap_with_spin_orbit_eV": 0.0, "states_at_fermi_level_with_spin_orbit_per_eV_per_atom": 0.26, "dimensions_of_bonding": 3, "is_polar": true, "nearest_neighbours_Å": {"Co–S": 2.29, "Ni–S": 2.32, "Ra–S": 3.23}, "neighbours": {"Ra1": "9 S at 3.25 to 3.56 Å and 1 Co at 3.51 Å", "Ra2 and Ra3": "9 S at 3.23 to 3.62 Å and 1 Ni at 3.44 to 3.48 Å", "Ni1 and Ni2": "5 S at 2.32 to 2.42 Å [NiS₅ square pyramid]", "Co": "5 S (1 at 2.29, 2 at 2.43 and 2 at 2.44 Å) [CoS₅ square pyramid]", "S1 and S6": "1 Ni at 2.32 Å and 5 Ra at 3.23 to 3.28 Å", "S2": "1 Co at 2.29 Å and 5 Ra (1 at 3.25 and 4 at 3.29 Å)", "S3": "4 Ni at 2.41 Å and 4 Ra (2 at 3.56 and 2 at 3.57 Å)", "S4": "2 Ni at 2.42 Å, 2 Co at 2.44 Å and 4 Ra (2 at 3.55 and 2 at 3.62 Å)", "S5": "3 Ni at 2.42 Å, 1 Co at 2.43 Å and 4 Ra (1 at 3.55, 1 at 3.56 and 2 at 3.59 Å)"}, "shortest_distances_of_other_pairs_Å": {"Ni–Ni": 3.57, "Ni–Co": 3.6}, "lowest_mixture_of_other_formulas": [{"formula": "Ra2CoS3", "space_group": "Pnma", "share_of_atoms": 0.375, "formation_energy_eV_per_atom": -1.687, "structure_is_by_analogy": true}, {"formula": "NiS", "space_group": "P6_3/mmc", "share_of_atoms": 0.375, "formation_energy_eV_per_atom": -0.486}, {"formula": "RaS", "space_group": "Fm-3m", "share_of_atoms": 0.25, "formation_energy_eV_per_atom": -2.269, "structure_is_by_analogy": true}], "energy_above_that_mixture_meV_per_atom": 22}, "structure": {"cell": {"a": 4.609, "b": 9.21, "c": 18.061}, "sites": [["Ra", "2a", 0, 0, 0], ["Ra", "2a", 0, 0, 0.4992], ["Ra", "4e", 0.5, 0.2476, 0.1971], ["Ni", "2a", 0, 0, 0.3087], ["Ni", "4e", 0.5, 0.2491, 0.3897], ["Co", "2a", 0, 0, 0.8059], ["S", "2a", 0, 0, 0.1801], ["S", "2a", 0, 0, 0.6792], ["S", "2b", 0.5, 0, 0.3483], ["S", "2b", 0.5, 0, 0.8507], ["S", "4d", 0, 0.25, 0.3497], ["S", "4e", 0.5, 0.2496, 0.5181]], "relaxed_in": "r²SCAN", "before_relaxation": {"source": "a guess, made by putting other elements into another crystal's structure, with its cell estimated from like compounds, by learned potentials and a fit to DFT's volumes", "space_group": "Amm2", "cell": {"a": 4.578, "b": 9.119, "c": 18.305}, "sites": [["Ra", "2a", 0, 0, 0], ["Ra", "2a", 0, 0, 0.4969], ["Ra", "4e", 0.5, 0.2431, 0.1955], ["Ni", "2a", 0, 0, 0.3078], ["Ni", "4e", 0.5, 0.2481, 0.3894], ["Co", "2a", 0, 0, 0.8005], ["S", "2a", 0, 0, 0.1763], ["S", "2a", 0, 0, 0.6757], ["S", "2b", 0.5, 0, 0.3459], ["S", "2b", 0.5, 0, 0.851], ["S", "4d", 0, 0.2434, 0.349], ["S", "4e", 0.5, 0.2492, 0.5189]]}}, "notes_on_the_results": {"notes": ["The states at the Fermi level are averaged over about 0.1 eV. Its bands overlap so little that this average may be what gives it most of them, so they and the Sommerfeld coefficient are only rough.", "Through its 9 S, Ra1 shares faces with 4 Ra, 4 Ni and 1 Co, edges with 8 Ra, and corners with 4 Ra, 3 Ni and 2 Co. Through its 9 S, Ra2 shares faces with 4 Ra and 5 Ni, edges with 8 Ra, and corners with 4 Ra, 2 Ni and 3 Co. Through its 9 S, Ra3 shares faces with 4 Ra, 3 Ni and 2 Co, edges with 8 Ra, and corners with 4 Ra and 5 Ni. Through its 5 S, Ni1 shares faces with 5 Ra, edges with 4 Ni, and corners with 5 Ra, 2 Ni (Ni–S–Ni 145°) and 2 Co. Through its 5 S, Ni2 shares faces with 5 Ra, edges with 2 Ni and 2 Co, and corners with 5 Ra and 4 Ni (Ni–S–Ni 144 to 146°). Through its 5 S, Co shares faces with 5 Ra, edges with 4 Ni, and corners with 5 Ra, 2 Ni and 2 Co (Co–S–Co 141°).", "The formation energy is relative to bcc Ra, ferromagnetic fcc Ni, ferromagnetic fcc Co (lower in r²SCAN than its usual form) and orthorhombic S₈.", "The relaxed crystal is itself among the listed phases, one built by analogy with a form of Ba₄Ni₃CoS₈.", "In its magnetic order, a distortion shifts atoms by up to 0.01 Å, which is averaged out in the structure that is given.", "Any gap is under 0.05 eV, as the valence and conduction bands touch or nearly do.", "With spin–orbit coupling it has no gap, as the valence and conduction bands overlap by at least 0.02 eV. Without it there is none, as they overlap by at least 0.02 eV. The two overlaps come from different k-points, so a change in them needn't all be the coupling's."]}, "run_times": {"relaxation_and_ground_state": ["r²SCAN single point, 2 runs (16 atoms): 2.1 min (144 k-points, light settings) and 3.0 min (24 k-points, spin-polarised) on 4 vCPUs (Intel Xeon).", "r²SCAN single point, 20 runs (spin-polarised): from 75 s (16 atoms, 144 k-points, light settings) to 14 min (16 atoms, 224 k-points) on 16 vCPUs, summing to 2.1 h.", "r²SCAN single point (32 atoms, 96 k-points, spin-polarised, light settings): 15 min on 32 vCPUs (Intel Xeon).", "r²SCAN relaxation, 2 runs (spin-polarised): 9.4 min (16 atoms, 112 k-points, 7 steps) and 44 min (32 atoms, 48 k-points, 9 steps) on 16 vCPUs (Intel Xeon).", "r²SCAN single point with band energies, 3 runs (32 atoms, 135 k-points, spin-polarised): from 13 min (bands at 39 k-points) to 22 min (bands at 110 k-points) on 16 vCPUs (Intel Xeon), summing to 50 min.", "r²SCAN single point with density of states (32 atoms, 36 k-points, 288-point k-mesh for the density of states, spin-polarised): 7.3 min on 16 vCPUs (Intel Xeon).", "r²SCAN+SOC single point with density of states (32 atoms, 36 k-points, 288-point k-mesh for the density of states): 60 min on 16 vCPUs (Intel Xeon).", "r²SCAN+SOC single point with band energies (32 atoms, 36 k-points, bands at 13 k-points): 42 min on 16 vCPUs (Intel Xeon).", "Together these used 98 vCPU-hours."]}}